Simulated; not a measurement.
{"formula": "Ba2InAlTe5", "space_group": "Cmc2_1", "property": "orbital make-up of the electronic states", "method": {"name": "r²SCAN+rVV10, with Löwdin's projections of the states", "program": "our DFT code", "known_error": "In our tests on 61 crystals, our DFT code and VASP agreed within 0.05 eV on a centre and 1 point on a share nine times in ten, but another choice of orbitals often changes a share by 10 to 60% of itself, and typically moves a centre by 0.1 eV, or by 0.3 for an early metal's d and 0.7 for a metal's p."}, "notes": ["Our DFT code projects the states on free atoms' orbitals, made orthogonal by Löwdin's method, and our own script averages over energy, so counts and shares are approximate.", "A shell's centre is the mean energy of the middle 80% of its filled states, over all its element's atoms, and its marks are the means around their 10% and 90% points. Its count includes its share of the bonds, so a formally empty shell has one too.", "Energies are from the valence-band top, and states are counted down to −17 eV. A shell may have gaps between its marks, so its centre is a mean and needn't be a level. Weight in a distant band can pull a mark far out, and the centre too.", "The shares of the highest filled and the lowest empty state are means over any states that are degenerate with them. Those within 0.3 eV can differ, since a flatter band nearby can outweigh that state.", "The rest of the states lies in shells that aren't named, such as most elements' outer s, or in no orbital, as between the atoms. Most metals' empty p shells aren't projected on, so their neighbours' counts and shares take in part of that weight.", "The empty d shell of Ba is projected on for the shares, and not for the counts.", "The d shell of Ba is wide enough to take in part of the neighbours' states, so its weight in the filled states can be too high.", "These states are calculated without spin–orbit coupling, which would split Ba 5p, In 5p and Te 5p.", "The remaining notes are on the crystal's structure and ground state.", "Without spin–orbit coupling, a narrow gap in r²SCAN+rVV10 of a compound of Sb, Te, Hg or Tl can be too wide as well as too narrow.", "With spin–orbit coupling a gap in r²SCAN+rVV10 is usually too narrow, so it needn't be nearer the real one than the gap without."], "values": {"filled_shells": {"Ba 5p": {"electrons_per_atom": 6.0, "centre_eV": -12.88, "lower_mark_eV": -13.1, "upper_mark_eV": -12.3}, "In 5s": {"electrons_per_atom": 1.1, "centre_eV": -5.48, "lower_mark_eV": -10.3, "upper_mark_eV": -3.7}, "In 5p": {"electrons_per_atom": 1.7, "centre_eV": null, "lower_mark_eV": null, "upper_mark_eV": -1.4}, "Al 3p": {"electrons_per_atom": 1.8, "centre_eV": null, "lower_mark_eV": null, "upper_mark_eV": -1.4}, "Te 5s": {"electrons_per_atom": 1.8, "centre_eV": -10.24, "lower_mark_eV": -11.3, "upper_mark_eV": -7.8}, "Te 5p": {"electrons_per_atom": 4.8, "centre_eV": -1.64, "lower_mark_eV": -3.9, "upper_mark_eV": -0.5}}, "shares_within_0.3_eV_of_the_valence_band_top_percent": {"Te 5p": 90, "Ba 5d": 5, "Al 3p": 1, "In 5p": 1, "the rest": 2}, "shares_within_0.3_eV_of_the_conduction_band_bottom_percent": {"Te 5p": 38, "In 5s": 33, "Ba 5d": 11, "In 5p": 5, "Al 3p": 3, "Te 5s": 2, "the rest": 9}, "shares_of_the_highest_filled_state_percent": {"Te 5p": 91, "Ba 5d": 4, "Al 3p": 1, "the rest": 2}, "shares_of_the_lowest_empty_state_percent": {"In 5s": 32, "Te 5p": 31, "Ba 5d": 10, "Te 5s": 9, "In 5p": 6, "Al 3p": 2, "the rest": 10}}, "structure": {"cell": {"a": 4.383, "b": 21.186, "c": 13.645}, "sites": [["Ba", "4a", 0, 0.1143, 0], ["Ba", "4a", 0, 0.1195, 0.3861], ["In", "4a", 0, 0.2279, 0.6598], ["Al", "4a", 0, 0.4344, 0.2364], ["Te", "4a", 0, 0.043, 0.6301], ["Te", "4a", 0, 0.2813, 0.0152], ["Te", "4a", 0, 0.3153, 0.301], ["Te", "4a", 0, 0.3581, 0.692], ["Te", "4a", 0, 0.4946, 0.4012]], "relaxed_in": "r²SCAN+rVV10", "starting_structure": "a calculated one from the Alexandria database"}, "ground_state": {"method": "r²SCAN+rVV10", "program": "our DFT code", "energy_above_hull_meV_per_atom": 40, "magnetic_order": "none"}, "notes_on_the_results": {"notes": ["Part of In 5p lies far down, among the s bands, which pull its lower mark down to −10.7 eV, and can pull its centre too, which comes out at −4.33 eV, so neither is given as a value.", "Part of Al 3p lies far down, among the s bands, which pull its lower mark down to −10.6 eV, and can pull its centre too, which comes out at −4.54 eV, so neither is given as a value.", "The highest energy at which Ba 5p holds most of the states is −12.65 eV, and the next band begins 1.15 eV above that."]}, "run_times": {"this_property": ["Our DFT code, r²SCAN+rVV10 single point with density of states, 2 runs (18 atoms, 108 k-points, 676-point k-mesh for the density of states): 3.3 to 3.4 min each on 16 vCPUs (AMD EPYC).", "Of these, the runs added for the analysis of the shells (methods run: r²SCAN+rVV10) used 55 vCPU-minutes.", "Of these, the runs added for the analysis of the band edges (methods run: r²SCAN+rVV10) used 52 vCPU-minutes.", "A calculation may also rest on runs that weren't added for it."]}}